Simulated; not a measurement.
{"formula": "CaScGaS4", "space_group": "Imma", "property": "refractive index and optical absorption", "method": {"name": "r²SCAN by independent particles, moved to HSE06's gap, without excitons, local fields, phonons or spin–orbit coupling", "program": "dft", "known_error": "In our tests on 54 crystals with direct gaps over 1.2 eV, it missed the refractive index measured below the gap by 3% on average, while Abbe numbers were about a quarter too high, and absorption near the edge was often only half the measured."}, "notes": ["The onsets share the error of HSE06's gap. In our tests on 150 semiconductors to which it gave 1 to 4 eV, HSE06 missed the measured gap by 0.3 eV on average, and was up to about 1 eV too narrow in ionic ones."], "caution": "Some of these results are doubtful; see the notes after them.", "structure": {"cell": {"a": 7.451, "b": 7.67, "c": 10.722}, "sites": [["Ca", "4c", 0.25, 0.25, 0.25], ["Sc", "4a", 0, 0, 0], ["Ga", "4e", 0, 0.25, 0.6361], ["S", "8h", 0, 0.0093, 0.7601], ["S", "8i", 0.2426, 0.25, 0.9926]], "relaxed_in": "r²SCAN", "starting_structure": "a calculated one from the Alexandria database"}, "values": {"refractive_index_at_long_wavelengths": 2.45, "electronic_permittivity": 5.98, "refractive_index_at_589_nm": 2.59, "refractive_index_at_589_nm_by_polarisation": {"along a": 2.56, "along b": 2.59, "along c": 2.62}, "birefringence_at_long_wavelengths": 0.042, "birefringence_at_589_nm": 0.059, "abbe_number": null, "onset_of_direct_absorption_at_1_per_μm_eV": 2.58, "onset_above_band_gap_eV": 1.53, "onset_of_direct_absorption_at_10_per_μm_eV": 3.38, "direct_absorption_at_589_nm_per_μm": 0.54, "efficiency_of_an_ideal_solar_cell_0.5_μm_thick_by_direct_absorption_percent": 15.9}, "ground_state": {"method": "r²SCAN", "program": "dft", "energy_above_hull_meV_per_atom": 102, "magnetic_order": "none"}, "notes_on_the_results": {"notes": ["Every transition is moved up by 0.59 eV, which makes the least direct gap 1.05 eV, as in HSE06. That is also its band gap.", "The transition across r²SCAN's least direct gap, at Γ, is weak: its Kane energy 2|p|²/m is 0.21 eV, as a mean over polarisations (0.63 along a, 0.00 along b and 0.00 along c). The first transition at that point whose mean Kane energy is 1 eV or more lies 2.47 eV higher.", "Direct absorption that is under 1 per μm, but can still matter in a thick piece, begins at the least direct gap of 1.05 eV.", "Some polarisation reaches 1 per μm at 1.09 eV, but from 1.62 to 2.31 eV none does, and only at 2.76 eV do they all. By axis, it is first reached at 1.09 eV along a, 2.76 eV along b and 2.64 eV along c. In between, the strongest absorption falls back to 0.80 per μm, at 2.00 eV.", "Up to 8 eV, the mean ε₂, smoothed by 0.1 eV, has peaks of 0.27 at 1.4 eV, 6.2 at 4.1 eV, 6.5 at 5.1 eV and 6.5 at 6.8 eV.", "Light of 589 nm lies above the direct gap, so the index there is the real part of a complex one, which we haven't tested and which can change fast with the wavelength. The mean index rises by 0.1730 from 656 to 486 nm, for an Abbe number of 9.2, which doesn't count, since the crystal absorbs at or near those wavelengths.", "Sunlight (AM1.5G) offers 45.7 mA/cm² above the band gap of 1.05 eV, of which a film 500 nm thick on a mirror, with no reflection at its front, absorbs 23.4. With only the radiative loss of a perfect absorber with that gap, a film's efficiency would be 15.9%. That is as uncertain as the absorption near the edge.", "The shift exceeds the gap that it corrects, so the strength of the absorption near the edge is uncertain.", "A weaker band lies below the main absorption, and the onset at 1 per μm may be either's.", "The remaining notes are on the crystal's structure and ground state.", "In r²SCAN, a gap as narrow as this crystal's is often half the real one, or less."]}, "run_times": {"this_property": ["HSE06 single point with band energies (14 atoms, 48 k-points, bands at 1 k-point): 18 s on 16 vCPUs (AMD EPYC).", "r²SCAN single point with independent-particle optics (14 atoms, 5×5×5 k-mesh, 136 bands, k·p interpolation between the k-points): 59 s on 4 vCPUs (AMD EPYC).", "r²SCAN single point with independent-particle optics (14 atoms, 5×5×5 k-mesh, 1 k-point for the optics, 38 empty bands): 23 s on 4 vCPUs (AMD EPYC).", "Together these used 10 vCPU-minutes."]}}